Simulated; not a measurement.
{"formula": "BaSnAs2", "space_group": "I-42d", "property": "Mössbauer parameters", "of": {"nucleus": "119Sn"}, "method": {"name": "r²SCAN+rVV10", "program": "dft", "known_error": "In our tests its isomer shifts missed 27 measured ones by 0.12 mm/s on average, and its splittings were typically a quarter off, and too large for tin(II)."}, "notes": ["The parameters are for atoms at rest. Velocities are for the γ ray of 23.87 keV. The splitting has the sign of eQVzz, for the excited level's tabulated quadrupole moment Q of −132 mb (Stone, IAEA, INDC(NDS)-0833, 2021).", "The isomer shift is against CaSnO₃ or SnO₂, from the density at the nucleus by a straight line that is fitted to the measured shifts of 27 sites. How well it ranks similar crystals hasn't been tested.", "Spin–orbit coupling is left out, which can move the gradients at and beside Sn. In our tests it moved some heavy elements' by next to nothing, and Bi's in Bi₂Se₃ by over half."], "caution": "The crystal's structure or ground state is in some doubt; see the notes after the results.", "values": {"sites": {"Sn": {"isomer_shift_mm_per_s": 1.71, "quadrupole_splitting_mm_per_s": -0.81, "Vzz_1e21_V_per_m2": 9.81, "asymmetry": 0, "Vzz_axis": "along c"}}}, "structure": {"cell": {"a": 7.686, "c": 8.42}, "sites": [["Ba", "4a", 0, 0, 0], ["Sn", "4b", 0, 0, 0.5], ["As", "8d", 0.3195, 0.25, 0.125]], "relaxed_in": "r²SCAN+rVV10", "starting_structure": "a calculated one from the Alexandria database"}, "ground_state": {"method": "r²SCAN+rVV10", "program": "dft", "energy_above_hull_meV_per_atom": 51, "magnetic_order": "none"}, "notes_on_the_results": {"notes": ["By Löwdin's projections, Sn's valence shell holds 1.25 s and 2.29 p electrons, of which the p orbital along the axis of Vzz holds 0.75 electrons, and the two across it 0.77 each on average. These counts move charge from anions to cations, so they compare only between sites with like neighbours, and to about 0.03 electron. In our tests an imbalance of under 0.2 electron followed the gradient poorly. In a few test crystals an s electron was worth about +3.6 mm/s of shift, and a p electron −0.4.", "The remaining notes are on the crystal's structure and ground state.", "Another structure of this formula, one from Alexandria in space group C2/c, lies 44 meV per atom below the crystal.", "At its size, the gap in r²SCAN+rVV10 is typically 20 to 40% too narrow, by our tests, and can be under half the real one."]}, "run_times": {"this_property": ["r²SCAN+rVV10 single point with electric field gradients (8 atoms, 192 k-points): 24 s on 4 vCPUs (Intel Xeon).", "r²SCAN+rVV10 single point (8 atoms, 192 k-points): 19 s on 4 vCPUs (AMD EPYC).", "Together these used 2.9 vCPU-minutes."]}}